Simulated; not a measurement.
{"formula": "NH4V(HPO3)2", "space_group": "Cmc2_1", "property": "relaxed structure and formation energy", "method": {"name": "r²SCAN+U+rVV10 (U = 1 eV on V)", "program": "dft", "known_error": "On oxides and halides with a U in our tests, it missed measured formation enthalpies by 0.03 eV per atom and volumes by 2% on average. Its competing phases and elements may have used any of our builds. Put on one zero, their energies agreed within 0.13 meV per atom in nine of ten, but about one magnetic run in fifty ended in another state."}, "notes": ["A learned potential took the relaxation's first steps, and DFT finished it. No distortion of lower symmetry was looked for, except any that an order of spins or orbitals brings, so the crystal may be unstable against one.", "The hull is built from a list of measured and predicted phases of these elements, in the same method. Most of those were relaxed by a learned potential and then loosely by DFT, which in a few left the potential's cell as it was.", "The energies of the metals with a U, and of O₂, F₂ and Cl₂, each have a shift that is fitted to measured formation enthalpies.", "The formation energy leaves out zero-point energy, which matters with so much hydrogen, and in our tests those of compounds rich in N–H bonds lay 0.06 to 0.19 eV per atom below their measured enthalpies.", "A label such as H1 counts that element's sites, in the structure's order.", "The formation energy is relative to N₂ molecules, H₂ molecules, V's fitted energy, black P (measured enthalpies usually start from red P or else from white P, which lies higher) and O₂'s fitted energy.", "Our list of phases has no other structure of this formula, so none was compared.", "Its gap is called direct or indirect in the zone of the magnetic cell, which is twice as large as the crystal's primitive cell and folds its bands.", "In our tests on oxides, the gap in r²SCAN with a U missed measured ones by 0.5 eV on average, and was about as often too wide as too narrow.", "r²SCAN+U+rVV10 can choose the wrong magnetic order, or give one to a crystal that really has none.", "With a U, an order of the d orbitals can distort a crystal far more than it really does."], "caution": "Some of these results are doubtful; see the notes after them.", "values": {"formation_energy_eV_per_atom": -1.532, "energy_above_hull_meV_per_atom": 0, "band_gap_eV": 1.62, "gap_is_direct": true, "least_direct_gap_eV": 1.62, "density_g_per_cm3": 2.48, "volume_Å3_per_atom": 9.57, "magnetic_order": "antiferromagnetic", "kind_of_order_is_decided_in_this_method": true, "net_moment_μB_per_formula_unit": 0.0, "dimensions_of_bonding": 2, "is_polar": true, "nearest_neighbours_Å": {"N–H": 1.02, "H–P": 1.39, "P–O": 1.52, "V–O": 1.98}, "neighbours": {"N": "4 H (1 at 1.02 and 3 at 1.03 Å)", "H1 and H5": "1 N at 1.03 Å, facing 1 O at 1.81 to 1.97 Å (N–H···O 169°)", "H2 and H4": "1 P at 1.39 to 1.40 Å", "H3": "1 N at 1.02 Å", "V": "6 O (4 at 1.98, 1 at 2.06 and 1 at 2.07 Å) [VO₆ octahedron]", "P1 and P2": "1 H at 1.39 to 1.40 Å and 3 O at 1.52 to 1.54 Å", "O1, O2, O3 and O4": "1 P at 1.52 to 1.54 Å and 1 V at 1.98 to 2.07 Å (P–O–V 123 to 163°)"}, "lowest_mixture_of_other_formulas": [{"formula": "(NH4)2HPO4", "space_group": "P2_1/c", "share_of_atoms": 0.5, "formation_energy_eV_per_atom": -1.111, "structure_is_from": "the Materials Project"}, {"formula": "VPO4", "space_group": "Cmcm", "share_of_atoms": 0.375, "formation_energy_eV_per_atom": -2.564, "structure_is_from": "the Materials Project"}, {"formula": "PH3", "space_group": "Pnma", "share_of_atoms": 0.125, "formation_energy_eV_per_atom": -0.027, "structure_is_from": "our own calculations"}], "energy_above_that_mixture_meV_per_atom": -12}, "structure": {"cell": {"a": 5.306, "b": 9.335, "c": 12.364}, "sites": [["N", "4a", 0, 0.1719, 0], ["H", "4a", 0, 0.0973, 0.0619], ["H", "4a", 0, 0.1712, 0.5501], ["H", "4a", 0, 0.2706, 0.0347], ["H", "4a", 0, 0.5, 0.2339], ["H", "8b", 0.1602, 0.1617, 0.9538], ["V", "4a", 0, 0.1702, 0.2916], ["P", "4a", 0, 0.1625, 0.663], ["P", "4a", 0, 0.4963, 0.8465], ["O", "4a", 0, 0.0024, 0.6875], ["O", "4a", 0, 0.3495, 0.3904], ["O", "8b", 0.2373, 0.4173, 0.8846], ["O", "8b", 0.2381, 0.2387, 0.7002]], "relaxed_in": "r²SCAN+U+rVV10 (U = 1 eV on V)", "before_relaxation": {"source": "a calculated one from the Materials Cloud three-dimensional crystals database, as copied in the data set Massive Atomic Diversity", "space_group": "P6_3mc", "cell": {"a": 5.344, "c": 12.628}, "sites": [["N", "2b", "1/3", "2/3", 0], ["H", "2a", 0, 0, 0.237], ["H", "2b", "1/3", "2/3", 0.0821], ["H", "2b", "1/3", "2/3", 0.562], ["H", "6c", 0.2284, 0.7716, 0.9712], ["V", "2b", "1/3", "2/3", 0.2983], ["P", "2a", 0, 0, 0.3484], ["P", "2b", "1/3", "2/3", 0.674], ["O", "6c", 0.1574, 0.8426, 0.3901], ["O", "6c", 0.4933, 0.5067, 0.7064]]}}, "notes_on_the_results": {"notes": ["The crystal's relaxation began in space group P6_3mc with 32 atoms in the primitive cell, and didn't keep that symmetry.", "Through its 6 O, V shares corners with 6 P. Through its 3 O, each P shares corners with 3 V. That count leaves out N.", "The strongest bonds, judged by their lengths, form layers and separate NH₄ groups, and the shortest contact between those is H–O at 1.81 Å. Between atoms other than H it is N–O at 2.83 Å.", "Occupations of the d shells' natural orbitals, out of 1 for each spin, with U = 1 eV on V: V, majority 0.99 × 2, 0.24, 0.19, 0.14 and minority 0.20, 0.18, 0.10, 0.07, 0.06.", "The electrons with a U may settle in several states, and this is the lowest that a search found in this cell. The orbitals with a U have less symmetry than the starting structure, and the atoms were free to follow."]}, "run_times": {"relaxation_and_ground_state": ["The learned potential PET-OMat, first guess at the structure, which DFT may not use (32 atoms): 12 s on 4 vCPUs (AMD EPYC).", "r²SCAN+U+rVV10 single point (32 atoms, 50 k-points, spin-polarised): 31 s on 16 vCPUs (AMD EPYC).", "r²SCAN+U+rVV10 search for the lowest filling of the orbitals, 2 runs (32 atoms, spin-polarised, light settings): 3.2 min (12 k-points) and 6.0 min (18 k-points) on 4 vCPUs (AMD EPYC).", "r²SCAN+U+rVV10 search for the lowest filling of the orbitals (64 atoms, 4 k-points, spin-polarised, light settings): 31 s on 16 vCPUs (AMD EPYC).", "r²SCAN+U+rVV10 single point, 16 runs (spin-polarised): from 12 s (32 atoms, 32 k-points) to 23 s (64 atoms, 16 k-points, light settings) on 16 vCPUs (AMD EPYC), summing to 4.7 min.", "r²SCAN+U+rVV10 single point, 2 runs (32 atoms, 24 k-points, light settings): 17 s and 27 s (spin-polarised) on 4 vCPUs (AMD EPYC).", "r²SCAN+U+rVV10 relaxation, 5 runs (spin-polarised): from 33 s (32 atoms, 144 k-points, 2 steps) to 88 s (32 atoms, 50 k-points, 14 steps) on 16 vCPUs (AMD EPYC), summing to 4.6 min.", "r²SCAN+U+rVV10 single point with band energies, 2 runs (64 atoms, 72 k-points, spin-polarised): 72 s (bands at 15 k-points) and 1.9 min (bands at 56 k-points) on 16 vCPUs (AMD EPYC).", "Together these used 4.3 vCPU-hours."]}}